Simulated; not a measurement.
{"series": "Guests put into the same voids of amorphous Ta₄₀W₃₅Si₂₅, in which only the guest changes", "guest": "In", "host": "amorphous Ta₄₀W₃₅Si₂₅", "what": "One extra In atom, put in turn into each cell's roomiest void and the roomiest that lies 4.5 Å or more from that, and the lowest way that was found out of the place in which it comes to rest. That can be the site of a host atom, which it has pushed away. These are single hops, often uphill or with neighbours moving too, and not a path across the film.", "method": "Plane-wave PAW DFT in our DFT code, in neutral cells at the host's own lattice, with a Gaussian smearing of 0.1 eV and no vibrational terms. r²SCAN relaxed the atoms to about 0.025 eV/Å, and ran climbing-image elastic bands to 0.06, at the one k-point (¼, ¼, ¼) and without the program's default test that a top has only one unstable direction. Its energies are single points with a search for lower electronic states, on a shifted 2×2×2 mesh, with a smooth cutoff centred on 510 eV, and are extrapolated to no smearing. PBEsol and RPBE have the same structures, scaled to the host's volume in that functional, with no relaxation or search of their own, so a very low barrier can come out negative. They start from r²SCAN's state, or for a foreign guest from V to Ni afresh, with a moment on it.", "search": "The learned potential PET-MAD-S 1.6 let the guest fall, up to six times, to any lower state that it found within 2 Å or behind a barrier under 0.3 eV. It then pulled it in up to 16 directions until it rested in a well 2 Å or more away, and relaxed up to six of those paths. r²SCAN ran up to four of the lowest. From r²SCAN's start, another learned potential then made bands to up to 32 points around the guest, and r²SCAN ran up to three of the lowest. Where r²SCAN met a lower start, both searches proposed again from there, for up to six rounds in all. r²SCAN's lowest band from the last start that moves the guest 1.8 Å or more is given, with any that ends in a well preferred.", "definitions": "The solution energy is the cell's with the guest, less the host's and that of an atom of the guest's element. Where the host relaxed to a lower state once the guest was taken out, that state is the reference (host_settled_by_eV). The barrier is the path's top over its start, and the top over the element is the sum of those two. Any settling of the glass along the path counts in its top and end. Where the guest's resting place includes the chief moves of a still lower state, which the same cell reached once a guest was taken out in another run, that one is the reference (host_settled_in_another_run_by_eV). An element's reference is its crystal, relaxed in each functional: body-centred tetragonal In. A rate is (kT/h) exp(−barrier/kT), with that prefactor assumed, for a guest that is already at the start. It ignores the hop back, and so is no rate of diffusion. Neighbours lie within 0.45 Å of the sum of the two covalent radii. Charges and volumes are Bader's, and are null where the program warned of unstable basins at or beside the guest, and for Be, whose charges proved erratic. Moments are Hirshfeld's, and in a host that is otherwise no magnet a small one on the cell alone may be an artefact. atoms_near lists those within 3.6 Å of the guest, by their x, y and z from it in Å. band is at the one k-point, and gives each image's distance of the guest from its start in Å, and its energy in eV. Of the other bands, an unfinished one was usually stopped as too high, so its top is no saddle, and one to no well ends under 0.05 eV below its top. band's_warnings are the program's own codes. estimated_change_at_a_relaxed_volume_eV comes from the pressures and the bulk modulus, and isn't included in any value.", "lab_check": "This missed its check. It rests on three loose measurements of Cu's activation energy, with a mark of 25% on average. The last probably includes the energy of solution, and our mean top over the element is 58% under it. We found no value that we could use for amorphous Ta–N, Ta–Si–N, Ti–Si–N, W–N or a carbide. In 32 scored cases in metallic glasses the same barrier was on average 53% off, and too low in all. So these single hops' barriers and rates shouldn't be taken for those of long-range diffusion. No solution energy was checked.", "known_errors": "Sites differ, so in nitrides and carbides a case's mean solution energy has a standard error of about 0.24 eV (34% of its typical size), and its mean barrier one of 0.23 eV (18%). In other hosts those are 0.16 eV (26%) and 0.18 eV (16%). A missed path leaves a barrier too high, and a missed site leaves a solution energy too high and usually its barrier too low. A settling of the glass that no run exposed counts as binding, and leaves a solution energy too low. The later rounds of the search lowered the first round's top by over 0.1 eV in 161 of 791 voids. In 5% of hops the motion across the top is chiefly the host's, so the barrier of the guest's own step may differ. In 15 cases, a search twice as hard from another seed moved 90 solution energies by a mean of 0.24 eV (31% of their mean size): 22 down and 14 up by over 0.1 eV, and at worst by 2.0. It moved 88 barriers by a mean of 0.29 eV (22% of their mean size): 22 down and 24 up by over 0.1 eV, and at worst by 2.5. It moved those 15 cases' mean barriers by a mean of 0.16 eV (12% of their mean size). Going from the one k-point to the mesh moved 1309 barriers of voids and vacancies by a mean of 0.05 eV (5% of their mean size), and a 3×3×3 mesh then moved 16 voids' barriers by a mean of 0.02 eV (1% of their mean size). VASP's r²SCAN, on the same structures, differed from 23 barriers by a mean of 0.005 eV (0.5% of their mean size). The test of a top's order left 13 voids' barriers unchanged, 12 of them in metallic glasses. Three more, in trial cells of nitrides, gave no comparison, as the repeat found a lower start. No larger cell was tried.", "the_host": {"cells": "3 periodic cells with no surface, chosen from four or five for a low energy and no strong Bragg peak, though so small a cell can be partly ordered or demixed. Learned potentials quenched them from the melt (NEP89, under 1 GPa, at about 4 and 60 K/ps). The learned PET-MAD-S 1.6 annealed each briefly and kept whichever of 570 or more local disturbances, swaps of unlike atoms among them, lowered it, and r²SCAN relaxed it to about zero stress. Such a glass can still settle further, and a deposited film can be more porous, less pure or crystalline.", "atoms_in_a_cell": {"Si": 25, "Ta": 40, "W": 35}, "in_r²SCAN_without_spin": {"density_g_cm3": 14.7, "one_cell's_rough_bulk_modulus_GPa": 240, "states_at_the_Fermi_level_per_eV_and_atom": 0.52, "mean_Bader_charges_e": {"Si": -0.92, "Ta": 0.78, "W": -0.23}}}, "over_the_voids": {"solution_energy_eV": {"count": 6, "mean": {"r²SCAN": 2.08, "PBEsol": 2.0, "RPBE": 2.28}, "r²SCAN's_range": [1.31, 2.96], "r²SCAN's_standard_error": 0.27, "methods'_agreement_beyond_0.05_eV": {"on_each_member's_sign": {"agree": 6, "disagree": 0}, "on_each_pair's_order": {"agree": 15, "disagree": 0}}}, "barrier_eV": {"count": 6, "mean": {"r²SCAN": 1.64, "PBEsol": 1.56, "RPBE": 1.45}, "r²SCAN's_range": [0.82, 3.77], "r²SCAN's_standard_error": 0.44, "methods'_agreement_beyond_0.05_eV": {"on_each_member's_sign": {"agree": 6, "disagree": 0}, "on_each_pair's_order": {"agree": 15, "disagree": 0}}}, "top_over_the_element_eV": {"count": 6, "mean": {"r²SCAN": 3.72, "PBEsol": 3.57, "RPBE": 3.72}, "r²SCAN's_range": [3.1, 5.07], "r²SCAN's_standard_error": 0.3, "methods'_agreement_beyond_0.05_eV": {"on_each_member's_sign": {"agree": 6, "disagree": 0}, "on_each_pair's_order": {"agree": 13, "disagree": 0, "too_close_to_tell": 2}}}}, "voids": [{"cell": 1, "took_the_site_of_a_host_atom": "Si", "doubts": ["Some of these results are doubtful; see the notes after them."], "solution_energy_eV": {"r²SCAN": 1.51, "PBEsol": 1.5, "RPBE": 1.77}, "barrier_eV": {"r²SCAN": 1.63, "PBEsol": 1.56, "RPBE": 1.45}, "top_over_the_element_eV": {"r²SCAN": 3.14, "PBEsol": 3.06, "RPBE": 3.21}, "end_over_start_eV": {"r²SCAN": 1.61, "PBEsol": 1.52, "RPBE": 1.41}, "log10_of_the_hop's_rate_per_s": {"100 °C": {"r²SCAN": -9.1, "PBEsol": -8.2, "RPBE": -6.6, "spread": 2.5}, "400 °C": {"r²SCAN": 1.0, "PBEsol": 1.4, "RPBE": 2.3, "spread": 1.3}}, "in_r²SCAN": {"start's_distance_from_the_void_Å": 1.8, "at_the_start": {"neighbours": {"Si": {"count": 2, "shortest_Å": 2.48, "mean_Å": 2.71}, "Ta": {"count": 5, "shortest_Å": 2.66, "mean_Å": 2.87}, "W": {"count": 2, "shortest_Å": 2.79, "mean_Å": 2.89}}, "charge_e": -0.17, "volume_Å³": 18.2, "moment_μB": 0.0, "atoms_near": "Si -2.30 -0.91 0.19; Ta 1.49 0.11 -2.21; Ta 2.35 0.96 0.93; W -2.32 1.55 0.04; Ta -0.66 0.13 2.76; Si 1.70 -2.19 -0.97; W -0.69 2.06 -2.06; Ta -2.03 -0.38 -2.27; Ta -0.81 -2.91 -0.72; Si -0.64 -2.45 1.85; Si 1.00 3.10 0.04"}, "host_atoms_displaced_over_1_Å_at_the_start": {"Si": 1}, "rise_in_the_cell's_pressure_on_insertion_GPa": 2.94, "estimated_change_at_a_relaxed_volume_eV": {"solution_energy": -0.18, "barrier": -0.05}, "at_the_top": {"neighbours": {"Si": {"count": 2, "shortest_Å": 2.44, "mean_Å": 2.48}, "Ta": {"count": 3, "shortest_Å": 2.72, "mean_Å": 2.73}, "W": {"count": 4, "shortest_Å": 2.61, "mean_Å": 2.93}}, "charge_e": -0.31, "volume_Å³": 17.0, "moment_μB": 0.0, "atoms_near": "Si 1.42 1.88 -0.64; Si -0.38 -2.32 -0.89; W -2.37 -0.71 -0.82; Ta -0.60 -1.79 1.96; Ta 2.56 -0.92 0.16; W 1.31 0.97 2.19; Ta -1.31 2.39 -0.42; W -0.66 0.08 -2.83; Si -2.57 0.72 1.34; W -1.05 2.39 2.31"}, "moving_most_across_the_top": "the guest", "at_the_end": {"neighbours": {"Si": {"count": 3, "shortest_Å": 2.46, "mean_Å": 2.62}, "Ta": {"count": 3, "shortest_Å": 2.66, "mean_Å": 2.73}, "W": {"count": 4, "shortest_Å": 2.63, "mean_Å": 2.85}}, "charge_e": -0.29, "volume_Å³": 16.7, "moment_μB": 0.0}, "jump_Å": 2.44, "neighbours_left_behind": 4, "other_atoms_that_moved_over_1_Å": ["Si 2.0"], "band": [[0.0, 0.0], [0.0, 0.1], [0.1, 0.23], [0.1, 0.15], [0.4, 0.25], [1.0, 0.76], [1.4, 1.17], [1.6, 1.7], [1.7, 1.65], [2.1, 1.71], [2.4, 1.63]], "other_bands'_tops_eV": ["1.71", "2.31 (unfinished)", "2.86 (unfinished)", "4.90 (unfinished)"], "moved_with_spin": false, "rise_in_the_cell's_pressure_from_start_to_top_GPa": 0.37}, "notes_on_the_results": {"doubts": ["The end lies under 0.05 eV below the top, on the band or in the single points, so the guest may fall straight back."]}}, {"cell": 1, "took_the_site_of_a_host_atom": "Si", "solution_energy_eV": {"r²SCAN": 1.31, "PBEsol": 1.39, "RPBE": 1.59}, "barrier_eV": {"r²SCAN": 3.77, "PBEsol": 3.57, "RPBE": 3.39}, "top_over_the_element_eV": {"r²SCAN": 5.07, "PBEsol": 4.96, "RPBE": 4.99}, "end_over_start_eV": {"r²SCAN": 3.37, "PBEsol": 3.14, "RPBE": 3.01}, "log10_of_the_hop's_rate_per_s": {"100 °C": {"r²SCAN": -38.0, "PBEsol": -35.3, "RPBE": -32.9, "spread": 5.1}, "400 °C": {"r²SCAN": -15.1, "PBEsol": -13.6, "RPBE": -12.2, "spread": 2.9}}, "in_r²SCAN": {"start's_distance_from_the_void_Å": 2.1, "at_the_start": {"neighbours": {"Si": {"count": 2, "shortest_Å": 2.74, "mean_Å": 2.82}, "Ta": {"count": 5, "shortest_Å": 2.73, "mean_Å": 2.97}, "W": {"count": 4, "shortest_Å": 2.71, "mean_Å": 2.9}}, "charge_e": -0.12, "volume_Å³": 18.0, "moment_μB": 0.0, "atoms_near": "W 0.98 0.86 -2.38; W -1.80 -0.73 1.91; Ta -0.58 2.54 -0.81; Si 0.95 -0.25 2.56; Ta 1.57 -2.14 0.77; Si -1.13 -0.76 -2.56; Ta -1.53 -2.44 -0.51; W 2.88 -0.29 -0.67; Ta 2.22 2.25 0.02; W -1.09 1.77 2.44; Ta 0.96 -2.31 -2.10"}, "host_atoms_displaced_over_1_Å_at_the_start": {"Si": 1}, "rise_in_the_cell's_pressure_on_insertion_GPa": 3.07, "estimated_change_at_a_relaxed_volume_eV": {"solution_energy": -0.2, "barrier": -0.15}, "at_the_top": {"neighbours": {"Si": {"count": 3, "shortest_Å": 2.51, "mean_Å": 2.78}, "Ta": {"count": 3, "shortest_Å": 2.63, "mean_Å": 2.93}, "W": {"count": 6, "shortest_Å": 2.75, "mean_Å": 3.09}}, "charge_e": 0.11, "volume_Å³": 17.7, "moment_μB": 0.0, "atoms_near": "Si -0.35 -2.49 0.13; Ta -0.35 2.60 -0.20; W 2.05 -1.52 1.03; Si 0.23 1.26 -2.62; Si -1.79 -0.05 -2.31; Ta -1.99 -1.24 1.80; W 0.31 0.04 2.95; W 2.32 1.12 1.65; W -2.62 -1.67 -0.73; Ta 2.48 1.54 -1.30; W -2.15 1.36 2.10; W -3.12 1.00 -0.37"}, "moving_most_across_the_top": "the guest", "at_the_end": {"neighbours": {"Si": {"count": 1, "shortest_Å": 2.79, "mean_Å": 2.79}, "Ta": {"count": 4, "shortest_Å": 2.67, "mean_Å": 3.05}, "W": {"count": 5, "shortest_Å": 2.78, "mean_Å": 2.9}}, "charge_e": 0.02, "volume_Å³": 17.9, "moment_μB": 0.0}, "jump_Å": 3.81, "neighbours_left_behind": 8, "other_atoms_that_moved_over_1_Å": ["Ta 2.2"], "band": [[0.0, 0.0], [0.2, 0.3], [1.1, 1.12], [1.8, 1.34], [1.9, 1.95], [2.1, 2.34], [2.3, 2.7], [2.9, 3.23], [3.4, 3.67], [3.7, 3.26], [3.8, 3.27]], "other_bands'_tops_eV": ["4.31 (unfinished)"], "moved_with_spin": false, "rise_in_the_cell's_pressure_from_start_to_top_GPa": 1.01}}, {"cell": 2, "solution_energy_eV": {"r²SCAN": 2.96, "PBEsol": 2.9, "RPBE": 3.1}, "barrier_eV": {"r²SCAN": 0.82, "PBEsol": 0.73, "RPBE": 0.64}, "top_over_the_element_eV": {"r²SCAN": 3.78, "PBEsol": 3.62, "RPBE": 3.74}, "end_over_start_eV": {"r²SCAN": -0.06, "PBEsol": -0.02, "RPBE": -0.14}, "log10_of_the_hop's_rate_per_s": {"100 °C": {"r²SCAN": 1.8, "PBEsol": 3.1, "RPBE": 4.2, "spread": 2.4}, "400 °C": {"r²SCAN": 7.0, "PBEsol": 7.7, "RPBE": 8.4, "spread": 1.4}}, "in_r²SCAN": {"start's_distance_from_the_void_Å": 0.5, "at_the_start": {"neighbours": {"Si": {"count": 2, "shortest_Å": 2.48, "mean_Å": 2.52}, "Ta": {"count": 5, "shortest_Å": 2.61, "mean_Å": 2.82}, "W": {"count": 3, "shortest_Å": 2.58, "mean_Å": 2.85}}, "charge_e": -0.41, "volume_Å³": 16.7, "moment_μB": 0.0, "atoms_near": "Si -0.61 1.43 -1.93; Si -1.74 -1.46 1.17; W -1.20 1.09 2.01; Ta 2.16 0.28 -1.44; Ta 0.92 -0.99 2.36; Ta -1.56 -1.20 -1.94; W 1.60 1.81 1.36; Ta 0.49 -2.78 -0.38; Ta -2.83 1.33 -0.42; W -0.64 3.13 0.26; Si 0.86 -1.75 -2.78; W 3.40 -0.20 0.92; W 1.38 2.91 -1.46"}, "host_atoms_displaced_over_1_Å_at_the_start": {}, "rise_in_the_cell's_pressure_on_insertion_GPa": 2.9, "estimated_change_at_a_relaxed_volume_eV": {"solution_energy": -0.18, "barrier": -0.07}, "at_the_top": {"neighbours": {"Si": {"count": 2, "shortest_Å": 2.54, "mean_Å": 2.58}, "Ta": {"count": 5, "shortest_Å": 2.68, "mean_Å": 2.81}, "W": {"count": 3, "shortest_Å": 2.62, "mean_Å": 3.01}}, "charge_e": -0.29, "volume_Å³": 17.4, "moment_μB": 0.0, "atoms_near": "Si -0.21 1.65 -1.92; W -0.56 1.30 2.21; Si -1.42 -1.08 1.93; Ta -1.21 -0.89 -2.23; Ta 1.27 -0.78 2.34; Ta 0.85 -2.60 -0.50; Ta 2.33 0.53 -1.48; W 1.93 2.02 1.00; Ta -2.50 1.64 -0.41; W -0.29 3.41 0.28; Si 1.23 -1.56 -2.83"}, "moving_most_across_the_top": "Si, 2.6 Å from the guest", "at_the_end": {"neighbours": {"Si": {"count": 1, "shortest_Å": 2.54, "mean_Å": 2.54}, "Ta": {"count": 7, "shortest_Å": 2.71, "mean_Å": 2.97}, "W": {"count": 3, "shortest_Å": 2.75, "mean_Å": 2.88}}, "charge_e": -0.31, "volume_Å³": 18.1, "moment_μB": 0.0}, "jump_Å": 1.95, "neighbours_left_behind": 4, "other_atoms_that_moved_over_1_Å": ["Si 2.0", "Ta 1.4"], "band": [[0.0, 0.0], [0.1, 0.09], [0.1, 0.37], [0.1, 0.76], [0.1, 0.89], [0.4], [0.8, 0.83], [1.1, 0.55], [1.5, 0.18], [1.8, 0.03], [1.9, -0.02]], "other_bands'_tops_eV": ["1.62 (unfinished)", "2.22 (unfinished)", "2.41 (unfinished)"], "moved_with_spin": false, "rise_in_the_cell's_pressure_from_start_to_top_GPa": 0.5}}, {"cell": 2, "took_the_site_of_a_host_atom": "Si", "solution_energy_eV": {"r²SCAN": 2.57, "PBEsol": 2.46, "RPBE": 2.66}, "barrier_eV": {"r²SCAN": 1.31, "PBEsol": 1.26}, "top_over_the_element_eV": {"r²SCAN": 3.88, "PBEsol": 3.72, "RPBE": 3.8}, "end_over_start_eV": {"r²SCAN": 0.45, "PBEsol": 0.48, "RPBE": 0.42}, "log10_of_the_hop's_rate_per_s": {"100 °C": {"r²SCAN": -4.8, "PBEsol": -4.1, "RPBE": -2.6, "spread": 2.2}, "400 °C": {"r²SCAN": 3.4, "PBEsol": 3.7, "RPBE": 4.6, "spread": 1.2}}, "in_r²SCAN": {"start's_distance_from_the_void_Å": 1.4, "at_the_start": {"neighbours": {"Si": {"count": 1, "shortest_Å": 2.55, "mean_Å": 2.55}, "Ta": {"count": 7, "shortest_Å": 2.75, "mean_Å": 2.93}, "W": {"count": 2, "shortest_Å": 2.64, "mean_Å": 2.89}}, "charge_e": -0.38, "volume_Å³": 18.7, "moment_μB": 0.0, "atoms_near": "Si 0.65 -0.62 -2.39; W 0.86 2.29 0.99; Ta -1.53 -2.06 0.97; Ta 0.79 -0.38 2.66; Ta -1.92 -0.95 -1.91; Ta -2.27 1.74 -0.70; Ta 2.59 0.80 -1.27; Ta 2.10 -2.12 0.66; Ta 0.15 1.85 -2.50; W 0.17 -2.85 -1.31; Si 2.97 0.22 1.45; Si -3.40 -0.18 0.59"}, "host_atoms_displaced_over_1_Å_at_the_start": {"Si": 1}, "rise_in_the_cell's_pressure_on_insertion_GPa": 3.05, "estimated_change_at_a_relaxed_volume_eV": {"solution_energy": -0.2, "barrier": -0.14}, "at_the_top": {"neighbours": {"Si": {"count": 2, "shortest_Å": 2.61, "mean_Å": 2.77}, "Ta": {"count": 6, "shortest_Å": 2.58, "mean_Å": 3.03}, "W": {"count": 2, "shortest_Å": 2.6, "mean_Å": 2.89}}, "charge_e": -0.28, "volume_Å³": 18.6, "moment_μB": 0.0}, "moving_most_across_the_top": "the guest", "at_the_end": {"neighbours": {"Si": {"count": 2, "shortest_Å": 2.42, "mean_Å": 2.58}, "Ta": {"count": 8, "shortest_Å": 2.81, "mean_Å": 3.03}, "W": {"count": 1, "shortest_Å": 2.59, "mean_Å": 2.59}}, "charge_e": -0.34, "volume_Å³": 18.5, "moment_μB": 0.0}, "jump_Å": 3.15, "neighbours_left_behind": 7, "other_atoms_that_moved_over_1_Å": ["Si 2.0", "Si 1.8"], "band": [[0.0, 0.0], [0.3, 0.16], [0.8, 0.6], [1.1, 0.8], [1.4, 0.95], [1.8, 1.3], [2.1, 1.37], [2.7, 1.17], [2.9, 1.09], [3.0, 0.67], [3.1, 0.5]], "other_bands'_tops_eV": ["1.56 (unfinished)", "2.81 (unfinished)", "3.18 (unfinished)", "3.97 (unfinished)"], "moved_with_spin": false, "rise_in_the_cell's_pressure_from_start_to_top_GPa": 0.96}}, {"cell": 3, "solution_energy_eV": {"r²SCAN": 1.72, "PBEsol": 1.57, "RPBE": 1.97}, "barrier_eV": {"r²SCAN": 1.38, "PBEsol": 1.36, "RPBE": 1.28}, "top_over_the_element_eV": {"r²SCAN": 3.1, "PBEsol": 2.93, "RPBE": 3.25}, "end_over_start_eV": {"r²SCAN": 1.17, "PBEsol": 1.24, "RPBE": 1.1}, "log10_of_the_hop's_rate_per_s": {"100 °C": {"r²SCAN": -5.7, "PBEsol": -5.5, "RPBE": -4.4, "spread": 1.3}, "400 °C": {"r²SCAN": 2.8, "PBEsol": 3.0, "RPBE": 3.5, "spread": 0.7}}, "host_settled_in_another_run_by_eV": {"r²SCAN": 0.33}, "in_r²SCAN": {"start's_distance_from_the_void_Å": 1.1, "at_the_start": {"neighbours": {"Si": {"count": 1, "shortest_Å": 2.52, "mean_Å": 2.52}, "Ta": {"count": 5, "shortest_Å": 2.66, "mean_Å": 2.8}, "W": {"count": 2, "shortest_Å": 2.96, "mean_Å": 2.97}}, "charge_e": -0.37, "volume_Å³": 18.9, "moment_μB": 0.0, "atoms_near": "Si 1.11 2.18 0.62; Ta 1.55 0.88 -1.97; Ta -2.57 0.12 0.70; Ta 0.35 -1.83 2.04; Ta 0.28 -2.69 -0.78; W 2.72 -1.14 0.32; W -1.36 0.28 -2.63; Ta -0.42 1.44 2.73; Si -2.30 -1.81 -1.31; Si 1.89 0.23 2.68; Si -2.20 2.12 -1.33"}, "host_atoms_displaced_over_1_Å_at_the_start": {"Si": 1, "Ta": 1}, "rise_in_the_cell's_pressure_on_insertion_GPa": 2.3, "estimated_change_at_a_relaxed_volume_eV": {"solution_energy": -0.14, "barrier": -0.01}, "at_the_top": {"neighbours": {"Si": {"count": 2, "shortest_Å": 2.47, "mean_Å": 2.51}, "Ta": {"count": 5, "shortest_Å": 2.73, "mean_Å": 2.9}, "W": {"count": 3, "shortest_Å": 2.61, "mean_Å": 2.87}}, "charge_e": -0.35, "volume_Å³": 17.9, "moment_μB": 0.0, "atoms_near": "Si 2.17 0.00 1.19; Si -2.41 -0.18 -0.84; W -1.85 1.12 1.47; Ta 1.60 1.86 -1.19; Ta 2.09 -1.28 -1.23; Ta -1.64 -1.98 1.05; W -0.62 -1.69 -2.14; Ta 0.75 2.25 1.92; W -0.87 3.05 -0.44; Ta 0.33 -0.41 3.17"}, "moving_most_across_the_top": "Ta, 2.7 Å from the guest", "at_the_end": {"neighbours": {"Si": {"count": 2, "shortest_Å": 2.51, "mean_Å": 2.54}, "Ta": {"count": 5, "shortest_Å": 2.64, "mean_Å": 2.9}, "W": {"count": 3, "shortest_Å": 2.56, "mean_Å": 2.75}}, "charge_e": -0.4, "volume_Å³": 17.4, "moment_μB": 0.0}, "jump_Å": 2.34, "neighbours_left_behind": 3, "other_atoms_that_moved_over_1_Å": ["Ta 1.4", "Si 1.2"], "band": [[0.0, 0.0], [0.1, 0.17], [0.4, 0.63], [0.9, 1.05], [1.4, 1.33], [1.8, 1.37], [2.1, 1.45], [2.2, 1.4], [2.3, 1.33], [2.3, 1.27], [2.3, 1.25]], "other_bands'_tops_eV": ["1.45", "1.45", "1.90 (unfinished)", "2.02 (unfinished)", "2.04 (unfinished)", "5.03 (unfinished)"], "moved_with_spin": false, "rise_in_the_cell's_pressure_from_start_to_top_GPa": 0.13}}, {"cell": 3, "solution_energy_eV": {"r²SCAN": 2.41, "PBEsol": 2.2, "RPBE": 2.58}, "end_over_start_eV": {"PBEsol": 0.58, "RPBE": 0.56}, "log10_of_the_hop's_rate_per_s": {"100 °C": {"r²SCAN": 0.2, "PBEsol": 0.8, "RPBE": 2.4, "spread": 2.2}, "400 °C": {"r²SCAN": 6.1, "PBEsol": 6.4, "RPBE": 7.3, "spread": 1.2}}, "in_r²SCAN": {"start's_distance_from_the_void_Å": 0.6, "at_the_start": {"neighbours": {"Si": {"count": 3, "shortest_Å": 2.54, "mean_Å": 2.72}, "Ta": {"count": 5, "shortest_Å": 2.64, "mean_Å": 2.94}, "W": {"count": 3, "shortest_Å": 2.78, "mean_Å": 2.91}}, "charge_e": -0.16, "volume_Å³": 17.1, "moment_μB": 0.0, "atoms_near": "Si 1.38 -0.65 -2.03; Ta -1.37 -0.51 2.19; Ta -0.06 1.64 -2.12; Si 1.14 -0.35 2.45; W -1.42 -1.07 -2.13; W -0.99 2.44 0.90; Si 1.47 1.96 1.54; Ta 1.86 -2.16 0.60; W 2.67 1.38 -1.01; Ta -0.96 -3.04 -0.11; Ta -3.06 1.07 -0.28; Si -2.97 -1.38 -0.02"}, "host_atoms_displaced_over_1_Å_at_the_start": {"Si": 1}, "rise_in_the_cell's_pressure_on_insertion_GPa": 2.71, "estimated_change_at_a_relaxed_volume_eV": {"solution_energy": -0.16, "barrier": -0.06}, "at_the_top": {"neighbours": {"Si": {"count": 1, "shortest_Å": 2.61, "mean_Å": 2.61}, "Ta": {"count": 5, "shortest_Å": 2.74, "mean_Å": 3.0}, "W": {"count": 3, "shortest_Å": 2.65, "mean_Å": 2.8}}, "charge_e": -0.19, "volume_Å³": 18.3, "moment_μB": 0.0, "atoms_near": "Si 2.45 0.34 -0.86; W -2.14 1.53 -0.28; Ta -1.07 -2.16 1.30; W 1.49 -2.32 -0.34; Ta 0.18 2.78 -0.72; Ta 1.99 -0.90 1.99; W -1.00 -2.28 -1.65; Si -0.39 1.16 -2.86; Si 0.84 2.40 1.91; Ta 1.38 -0.93 -2.72; Ta -1.07 0.74 2.98; Si -2.96 -0.27 1.39; Ta -2.65 -0.33 -2.38"}, "moving_most_across_the_top": "the guest", "at_the_end": {"neighbours": {"Si": {"count": 2, "shortest_Å": 2.7, "mean_Å": 2.81}, "Ta": {"count": 5, "shortest_Å": 2.78, "mean_Å": 2.95}, "W": {"count": 3, "shortest_Å": 2.64, "mean_Å": 2.76}}, "charge_e": -0.14, "volume_Å³": 17.3, "moment_μB": 0.0}, "jump_Å": 2.33, "neighbours_left_behind": 6, "other_atoms_that_moved_over_1_Å": ["Si 2.1", "W 1.9", "Si 1.1", "Ta 1.0"], "band": [[0.0, 0.0], [0.3, 0.1], [0.4, 0.13], [0.5, 0.32], [0.8, 0.56], [0.8, 0.62], [1.0, 0.68], [1.2, 0.4], [1.5, 0.49], [1.9], [2.3, 0.81]], "other_bands'_tops_eV": ["1.26", "1.55", "1.67", "1.67 (unfinished)"], "proposed_paths_that_gave_no_band": 1, "moved_with_spin": false, "rise_in_the_cell's_pressure_from_start_to_top_GPa": 0.5}}], "run_times": ["a search for paths on the learned potential PET-MAD-S 1.6 (101 atoms): 4,076 s on 16 vCPUs (AMD EPYC).", "r²SCAN relaxations and elastic bands in our DFT code, for a guest in a void, 13 runs (101 atoms): 40 to 96 s each on one H100.", "searches for saddles and their ends with a learned potential, and not DFT, 6 runs (101 atoms): 5 to 44 s each on one shared H100.", "a search for paths on the learned potential PET-MAD-S 1.6, 2 runs (101 atoms): 2,494 to 2,852 s each on 4 vCPUs (AMD EPYC).", "searches for lower electronic states, and single points in r²SCAN, PBEsol and RPBE, in our DFT code, 7 runs (100 to 101 atoms): 45 to 136 s each on one H100.", "r²SCAN relaxation of an element's crystal in our DFT code (1 atoms): 19 s on 8 vCPUs (AMD EPYC).", "PBEsol relaxation of an element's crystal in our DFT code (1 atoms): 16 s on 8 vCPUs (AMD EPYC).", "RPBE relaxation of an element's crystal in our DFT code (1 atoms): 20 s on 8 vCPUs (AMD EPYC).", "searches for lower electronic states, and single points in r²SCAN, PBEsol and RPBE, in our DFT code, 2 runs (100 atoms): 38 to 43 s each on one H200."]}